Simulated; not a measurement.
{"formula": "Ca5Zn4Ga", "space_group": "P4/mmm", "property": "relaxed structure and formation energy", "method": {"name": "r²SCAN", "program": "dft", "known_error": "On alloys and other crystals with few anions or none in our tests, it missed measured formation enthalpies by 0.05 eV per atom and volumes by 1.5% on average. Its competing phases and elements may have used any of our builds. Put on one zero, their energies agreed within 0.13 meV per atom in nine of ten, but about one magnetic run in fifty ended in another state."}, "notes": ["A learned potential took the relaxation's first steps, and DFT finished it. No distortion of lower symmetry was looked for, except any that an order of spins or orbitals brings, so the crystal may be unstable against one.", "The hull is built from a list of measured and predicted phases of these elements, in the same method. Most of those were relaxed by a learned potential and then loosely by DFT, which in a few left the potential's cell as it was.", "The states at the Fermi level are averaged over about 0.1 eV.", "A label such as Ca1 counts that element's sites, in the structure's order.", "The formation energy is relative to fcc Ca, hcp Zn and α-Ga.", "Our list of phases has no other structure of this formula, so none was compared."], "values": {"formation_energy_eV_per_atom": -0.28, "energy_above_hull_meV_per_atom": 41, "cohesive_energy_eV_per_atom": 2.19, "band_gap_eV": 0.0, "states_at_fermi_level_per_eV_per_atom": 0.57, "unenhanced_sommerfeld_coefficient_mJ_per_K2_per_mol_of_atoms": 1.34, "density_g_per_cm3": 3.62, "volume_Å3_per_atom": 24.4, "magnetic_order": "none", "dimensions_of_bonding": 3, "is_polar": false, "nearest_neighbours_Å": {"Ca–Ga": 3.15, "Ca–Zn": 3.15}, "neighbours": {"Ca1": "8 Zn at 3.15 Å and 6 Ca (4 at 3.65 and 2 at 3.66 Å)", "Ca2": "8 Zn (4 at 3.17 and 4 at 3.18 Å) and 6 Ca (4 at 3.65, 1 at 3.66 and 1 at 3.67 Å)", "Ca3": "4 Ga at 3.15 Å, 4 Zn at 3.17 Å and 6 Ca (1 at 3.61, 4 at 3.65 and 1 at 3.67 Å)", "Zn1": "8 Ca (4 at 3.15 and 4 at 3.18 Å)", "Zn2": "8 Ca at 3.17 Å", "Ga": "8 Ca at 3.15 Å [cube]"}, "shortest_distances_of_other_pairs_Å": {"Zn–Zn": 3.62, "Zn–Ga": 3.64, "Ga–Ga": 3.65}, "lowest_mixture_of_other_formulas": [{"formula": "CaZn2", "space_group": "Imma", "share_of_atoms": 0.464, "formation_energy_eV_per_atom": -0.318, "structure_is_from": "the Materials Project"}, {"formula": "Ca28Ga11", "space_group": "Imm2", "share_of_atoms": 0.354, "formation_energy_eV_per_atom": -0.362, "structure_is_from": "the Materials Project"}, {"formula": "CaZn", "space_group": "Pnma", "share_of_atoms": 0.182, "formation_energy_eV_per_atom": -0.252, "structure_is_by_analogy": true}], "energy_above_that_mixture_meV_per_atom": 41}, "structure": {"cell": {"a": 3.655, "c": 18.264}, "sites": [["Ca", "1a", 0, 0, 0], ["Ca", "2g", 0, 0, 0.2004], ["Ca", "2g", 0, 0, 0.4011], ["Zn", "2h", 0.5, 0.5, 0.099], ["Zn", "2h", 0.5, 0.5, 0.3009], ["Ga", "1d", 0.5, 0.5, 0.5]], "relaxed_in": "r²SCAN", "before_relaxation": {"source": "a calculated one, made by putting other elements into a structure from the Materials Project or the Crystallography Open Database and relaxing it with the learned potential PET-OMat", "space_group": "P4/mmm", "cell": {"a": 3.671, "c": 18.544}, "sites": [["Ca", "1a", 0, 0, 0], ["Ca", "2g", 0, 0, 0.1999], ["Ca", "2g", 0, 0, 0.3992], ["Zn", "2h", 0.5, 0.5, 0.0994], ["Zn", "2h", 0.5, 0.5, 0.2984], ["Ga", "1d", 0.5, 0.5, 0.5]]}}, "notes_on_the_results": {"notes": ["The relaxed crystal is itself among the listed phases, one from Alexandria.", "No lower state came from starting with parallel or opposed spins."]}, "run_times": {"relaxation_and_ground_state": ["The learned potential PET-MAD, first guess at the structure, which DFT may not use (10 atoms): 10 s on 4 vCPUs (AMD EPYC).", "r²SCAN single point, 10 runs (10 atoms): from 9 s (128 k-points, light settings) to 26 s (128 k-points, spin-polarised, light settings) on 4 vCPUs (AMD EPYC), summing to 3.1 min.", "r²SCAN single point, 2 runs (20 atoms, 81 k-points, spin-polarised, light settings): 8 to 9 s each on 16 vCPUs (AMD EPYC).", "r²SCAN relaxation (10 atoms, 162 k-points, 4 steps): 9 s on 16 vCPUs (AMD EPYC).", "r²SCAN single point with band energies (10 atoms, 256 k-points, bands at 124 k-points): 10 s on 16 vCPUs (AMD EPYC).", "Together these used 23 vCPU-minutes."]}}